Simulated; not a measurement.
{"material": "amorphous Zr₉₁Y₉ oxide", "family": "amorphous high-κ oxides", "design": {"base": "Zr", "second": "Y", "second_percent": 9, "third": null, "third_percent": 0, "fourth": null, "fourth_percent": 0, "nitrogen": 0}, "nominal_atomic_percent": {"O": 66.16, "Y": 3.05, "Zr": 30.8}, "method": "One cell of this glass, which learned potentials quenched from the melt and DFT then relaxed. One cell's values scatter about the glass's. Springs kept the hot anions from pairing. So fast a quench leaves more disorder than a real glass has, and the composition may really crystallise or unmix. VASP then calculated the cells in r²SCAN+rVV10 at one k-point, without spin. A learned potential proposes how the ions follow a strain or a field, and directions in which it slides are pinned. That can leave one cell's modulus a fifth too high. The moduli are Voigt's averages, an upper bound. Neighbours are counted within 1.32 times the cation's usual distance to its three nearest anions, and their means are over the cations. The mean bond length averages each kind of bond's median. The formation energy is from the elements' crystals and molecules, with no correction. The electrons' responses are plain r²SCAN's. The spectrum is of independent electrons on a finer mesh, with the empty bands raised by HSE06's shift. Tauc's line is fitted where α is 30,000 to 200,000 per cm, and no gap is given where it ends well below the cells' lowest transitions. The index is at 633 nm, from ε∞ in a finite field, with that spectrum's dispersion.", "check_against_measurements": {"summary": "Against measurements on dense films and bulk glasses of oxides and oxynitrides, this method's mean error, and its root-mean-square error in a change, were: density 1% low and 5% (45 cases); Young's modulus 18% low and 21% (29 cases); index 1% high and 3% (34 cases); dielectric constant κ 3% low and 37% (76 cases); Tauc gap 13% low and 23% (31 cases, and 1 with no value). Over amorphous materials of all sorts, they were 1% high and 2% for 50 bond lengths, and 1% high and 13% for 53 coordination numbers. No formation energy or thermal conductivity was compared.", "properties": {"density": {"bar": "met", "least_change_taken_as_resolved": "12%"}, "Young's modulus": {"bar": "missed, with an error in a change of 21% (23% among films), against a bar of 11% and 64% for predicting no change", "least_change_taken_as_resolved": "26%"}, "refractive index": {"bar": "missed, with an error in a change of 4.1% among films, against a bar of 3.5% and 19% for predicting no change", "least_change_taken_as_resolved": "7%"}, "dielectric constant κ": {"bar": "missed, with an error in a change of 37% (45% among films), against a bar of 15% and 90% for predicting no change", "least_change_taken_as_resolved": "57%"}, "Tauc gap": {"bar": "missed, with an error in a change of 23%, against a bar of 9% and 39% for predicting no change", "least_change_taken_as_resolved": "26%"}, "mean bond length": {"bar": "missed, with an error in a change of 2.7% among films, against a bar of 2% and 22% for predicting no change", "least_change_taken_as_resolved": "4%"}, "mean coordination number": {"bar": "missed, with an error in a change of 13% (15% among films), against a bar of 10% and 69% for predicting no change", "least_change_taken_as_resolved": "17%"}}}, "known_limit": "In the comparison with measurements, five of nine films with much La or Zr had a calculated κ of 1.6 to 1.8 times the measured one, though two of LaLuO₃ had a third too little. So a rise in κ that comes from adding either may not be real.", "atoms_in_the_cell": {"O": 65, "Y": 2, "Zr": 31}, "density_g_per_cm3": 5.805, "youngs_modulus_gpa": 149.578, "mean_coordination": 6.939, "mean_bond_length_angstrom": 2.171, "formation_energy_ev_per_atom": -3.698, "bulk_modulus_gpa": 151.756, "shear_modulus_gpa": 55.991, "failures": [], "structure_from_the_learned_potential": {"cubic_cell_side_angstrom": 10.533, "positions_angstrom": {"O": [[5.219, 3.63, 3.84], [2.208, 1.757, 5.883], [10.376, 4.077, 3.304], [4.775, 9.616, 8.193], [5.642, 3.571, 6.401], [8.269, 5.408, 0.234], [2.833, 9.633, 4.624], [7.272, 7.687, 0.409], [7.765, 10.338, 8.998], [0.323, 4.177, 5.829], [6.078, 4.965, 1.655], [7.066, 6.131, 5.726], [10.415, 5.33, 1.12], [10.409, 6.554, 6.085], [10.277, 0.319, 8.483], [3.83, 8.72, 2.422], [10.18, 9.4, 6.356], [9.814, 7.815, 8.57], [8.749, 7.743, 4.932], [9.04, 5.353, 8.04], [4.458, 5.908, 5.362], [6.785, 6.936, 8.343], [2.348, 4.017, 4.306], [2.766, 0.053, 1.099], [10.382, 6.709, 3.298], [7.553, 2.442, 2.617], [5.864, 7.465, 3.463], [5.31, 1.78, 9.878], [0.38, 9.248, 3.047], [5.897, 10.363, 2.819], [6.798, 1.088, 6.615], [3.842, 5.74, 2.832], [5.096, 8.889, 5.485], [2.187, 8.68, 9.758], [2.077, 6.893, 1.203], [4.96, 7.507, 10.437], [4.242, 1.588, 7.629], [5.52, 10.021, 0.196], [8.121, 0.191, 1.047], [9.904, 1.723, 6.02], [0.167, 0.085, 0.756], [3.008, 3.924, 7.162], [1.436, 5.978, 8.871], [7.7, 2.614, 0.11], [8.237, 3.789, 5.374], [10.204, 7.858, 0.536], [2.008, 6.835, 4.4], [4.17, 4.984, 10.473], [8.334, 2.154, 8.224], [7.956, 8.63, 2.675], [2.452, 1.887, 9.907], [10.264, 1.565, 3.016], [2.203, 1.569, 3.181], [1.912, 8.163, 6.645], [3.957, 6.458, 7.989], [8.163, 0.067, 4.528], [2.372, 0.087, 7.924], [2.153, 3.798, 1.553], [4.581, 1.979, 1.902], [8.061, 5.441, 3.038], [0.424, 3.277, 8.454], [6.194, 4.406, 8.736], [4.586, 1.198, 4.869], [7.487, 8.979, 6.847], [10.203, 2.628, 0.545]], "Y": [[2.028, 5.827, 6.61], [6.847, 2.126, 4.679]], "Zr": [[8.811, 3.755, 1.519], [0.736, 2.498, 4.545], [5.575, 5.603, 7.109], [3.148, 6.643, 9.864], [1.503, 5.443, 2.668], [3.858, 10.391, 6.36], [9.178, 1.099, 10.036], [8.695, 0.288, 6.98], [6.144, 2.401, 8.113], [6.434, 8.876, 9.006], [5.88, 8.618, 1.649], [3.839, 7.697, 4.236], [8.609, 7.23, 7.012], [3.773, 0.264, 3.058], [6.404, 1.391, 1.133], [6.246, 5.76, 10.302], [9.271, 10.448, 2.682], [1.429, 8.85, 1.158], [9.395, 5.319, 4.636], [7.076, 8.873, 4.693], [2.031, 2.297, 7.931], [0.9, 9.141, 8.077], [8.889, 6.99, 1.744], [1.434, 1.788, 1.275], [3.784, 3.138, 5.399], [3.814, 0.336, 9.647], [10.161, 6.047, 9.658], [9.446, 3.496, 7.183], [4.18, 4.04, 1.783], [0.463, 8.204, 4.884], [6.06, 5.442, 3.826]]}}, "structure_relaxed_by_dft": {"cubic_cell_side_angstrom": 10.499, "positions_angstrom": {"O": [[5.205, 3.582, 3.866], [2.05, 1.689, 5.916], [10.376, 4.057, 3.259], [4.748, 9.599, 8.149], [5.619, 3.618, 6.385], [8.278, 5.37, 0.2], [2.673, 9.51, 4.496], [7.294, 7.646, 0.432], [7.804, 10.297, 8.938], [0.238, 4.182, 5.793], [6.159, 4.79, 1.704], [6.919, 6.424, 5.783], [10.418, 5.313, 1.087], [0.029, 6.634, 6.096], [10.285, 0.476, 8.302], [3.956, 8.654, 2.418], [10.133, 9.347, 6.339], [9.835, 7.812, 8.557], [8.799, 7.636, 4.904], [8.985, 5.388, 7.927], [4.425, 5.81, 5.383], [6.781, 6.914, 8.39], [2.341, 3.955, 4.346], [2.766, 0.03, 1.145], [10.443, 6.744, 3.252], [7.696, 2.192, 2.659], [5.92, 7.23, 3.429], [5.246, 1.698, 9.801], [0.214, 9.288, 2.985], [5.927, 10.36, 2.81], [6.716, 1.087, 6.594], [3.7, 5.715, 2.797], [5.001, 8.799, 5.398], [2.243, 8.705, 9.74], [2.066, 6.944, 1.215], [4.985, 7.482, 10.415], [4.164, 1.629, 7.432], [5.535, 9.958, 0.196], [8.132, 0.15, 0.989], [9.598, 1.838, 5.822], [0.251, 0.096, 0.5], [2.909, 3.899, 7.184], [1.469, 5.985, 8.865], [7.664, 2.61, 0.138], [7.947, 4.093, 5.116], [10.184, 7.811, 0.458], [2.021, 6.78, 4.451], [4.192, 4.994, 0.025], [8.227, 2.186, 8.182], [7.908, 8.603, 2.708], [2.463, 1.897, 9.901], [10.331, 1.514, 2.928], [2.246, 1.572, 3.193], [2.065, 8.362, 6.674], [3.94, 6.465, 8.002], [8.047, 10.464, 4.621], [2.363, 0.132, 8.009], [2.188, 3.757, 1.542], [4.61, 1.941, 1.907], [8.159, 5.476, 2.965], [0.294, 3.298, 8.43], [6.152, 4.391, 8.741], [4.491, 1.112, 4.866], [7.436, 8.936, 6.843], [10.174, 2.633, 0.556]], "Y": [[2.117, 5.869, 6.621], [6.741, 1.993, 4.629]], "Zr": [[8.795, 3.753, 1.529], [0.734, 2.488, 4.5], [5.544, 5.644, 7.155], [3.15, 6.649, 9.922], [1.556, 5.422, 2.607], [3.685, 10.226, 6.351], [9.174, 1.133, 9.95], [8.606, 0.3, 6.898], [6.033, 2.394, 8.068], [6.419, 8.852, 8.975], [5.92, 8.579, 1.686], [3.871, 7.505, 4.139], [8.677, 7.265, 6.989], [3.781, 0.217, 3.071], [6.376, 1.333, 1.073], [6.245, 5.716, 10.319], [9.018, 0.051, 2.784], [1.309, 8.886, 1.137], [9.531, 5.402, 4.587], [7.013, 8.622, 4.743], [1.956, 2.28, 7.959], [0.876, 9.185, 8.085], [8.881, 7.019, 1.727], [1.445, 1.799, 1.292], [3.755, 3.063, 5.467], [3.725, 0.245, 9.679], [10.146, 5.997, 9.615], [9.332, 3.519, 7.143], [4.237, 4.008, 1.872], [0.596, 8.291, 4.817], [6.334, 5.248, 4.038]]}}, "run_times": ["melt and quench on the learned potential PET-MAD-S 1.6, 6 runs (98 to 103 atoms): 7,035 to 7,481 s each on 4 vCPUs (AMD EPYC).", "r²SCAN+rVV10 relaxation in VASP, 6 runs (98 to 103 atoms): 426 to 1,625 s each on 16 vCPUs (AMD EPYC).", "r²SCAN response to a field in VASP, 4 runs (98 to 103 atoms): 944 to 2,523 s each on 16 vCPUs (AMD EPYC, Intel Xeon).", "r²SCAN+rVV10 force constants in VASP, 4 runs (98 to 103 atoms): 321 to 1,141 s each on 16 vCPUs (AMD EPYC, Intel Xeon).", "r²SCAN+rVV10 elastic constants in VASP, 5 runs (98 to 103 atoms): 701 to 1,173 s each on 16 vCPUs (AMD EPYC, Intel Xeon).", "HSE06 levels in VASP, 4 runs (98 to 103 atoms): 196 to 600 s each on 16 vCPUs (AMD EPYC, Intel Xeon).", "r²SCAN optical spectrum in VASP, 4 runs (98 to 103 atoms): 512 to 1,043 s each on 16 vCPUs (AMD EPYC, Intel Xeon).", "r²SCAN+rVV10 elastic constants in VASP, with no result: 879 s on 16 vCPUs (AMD EPYC)."]}